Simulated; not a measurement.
{"material": "amorphous SiO₂/largely crystalline HfO₂ with an oxide layer of 50% Ba and 50% Tl, at 10.9×10¹⁴ cations/cm²", "family": "thinner and thicker dipole layers between amorphous silica and largely crystalline hafnia", "design": {"dopant": "Tl", "codopant": "Ba", "share": 50, "cations": 12}, "added_cations_1e14_per_cm2": {"Ba": 5.44, "Tl": 5.44}, "method": "Learned potentials made this structure. NEP89 quenched the two films, and PET-MAD relaxed them, and then, with every mass set to 25 u, melted the middle of the stack at 5000 K, held it at 3200 K for 4.5 ps, cooled it to 1400 K in 9 ps and then to 100 K, and relaxed it. r²SCAN at 500 eV (PAW, Γ point, dipole correction) then relaxed it for up to 12 steps, towards 0.12 eV/Å. Atoms tagged 0 stayed where the potentials put them, and those tagged 2 moved as one body. The undoped stacks' and crystalline oxides' values were calculated beforehand in the DFT code, with the same PAW files. A threshold shift is the vacuum step of a blank, which is the same stack with a layer of HfO₂, less this stack's. The blank's layer has as many cations as this one. What HSE06 adds to the blank is taken from a blank with eight. No cell was tested for whether bonds still join the silica to the hafnia.", "check_against_measurements": "At this dose the method failed its check. With La, Al and Y, mean shifts from the blank were 0.37 V off, where predicting no shift gives 0.29, though the three came out in the measured order. From the stack with no layer, which wasn't the check's zero, they were 0.20 V off. The measured values were interpolated or scaled from other doses, and the other elements and quantities are unchecked at this one. No measured shift was compared for Ba. No measured shift was compared for Tl.", "limits": "There is no silicon channel, gate metal or fixed charge, and the layer was put at the interface by hand. The potentials have no explicit long-range electrostatics. PET-MAD's energies favour large dipoles more than r²SCAN's do, so it probably exaggerates differences between layers. The slab's free faces can set its gap. The melt's height is fixed by an assumed volume for each oxide, which the added thickness mostly repeats.", "note": "This is one small glass. Its step scatters from glass to glass by 0.6 to 1.2 V, depending on the layer, so only the mean of many is a prediction. A state's shares are as the DFT code divides it among the atoms, and another division would give other shares.", "zero_of_the_shifts": "The blank only adds HfO₂ to HfO₂, which should shift nothing, yet its vacuum step lies 0.41 ± 0.05 V from that of the stack with no layer, for an unknown cause. So the zero of these shifts is unsure by about that much, and those from the blank were mostly more negative than the measured ones.", "threshold_shift_of_all_cells_V": {"mean": -1.543, "standard_error": 0.081, "cells": 124, "mean_from_the_stack_with_no_layer": -1.138}, "r2SCAN": {"vacuum_step_hafnia_less_silica_eV": -0.728, "slab_gap_eV": 3.265, "highest_filled_state_shares": {"Si": 0.0, "O": 0.63, "Hf": 0.01, "Ba": 0.04, "Tl": 0.31}, "lowest_empty_state_shares": {"Si": 0.01, "O": 0.35, "Hf": 0.06, "Ba": 0.06, "Tl": 0.52}, "threshold_shift_V": -0.535, "largest_force_left_eV_per_angstrom": 0.096, "dopants": {"Ba": {"effective_coordination_number": 5.26, "oxygen_bond_angstrom": 2.719, "share_of_its_oxygens_on_Si": 0.62, "share_of_its_oxygens_on_Hf": 0.38}, "Tl": {"effective_coordination_number": 3.11, "oxygen_bond_angstrom": 2.564, "share_of_its_oxygens_on_Si": 0.65, "share_of_its_oxygens_on_Hf": 0.35}}, "Si_O_Si_bridges": 42, "oxygens_on_one_Si": 13, "O_O_bonds": 0}, "structure_from_the_learned_potentials": {"cell_angstrom": [10.5, 10.5, 31.0], "elements": "Si Si O O Si O Si O Si Si O O O O O O Si O O Si O O Si O O O O O Si O O O O Si O O Si Si O O Si O Si Si O O Si Si O O O O O O Si O O O O O O O Si O O Si O Si Si O O Si O O O Hf Hf O Hf Hf O Hf Hf O O O O O O Hf O O O O O O O O O Hf Hf O O O Hf Hf O O O Hf O O O O Hf O Hf O O Hf Hf O Hf Hf Hf Hf O O O O O Hf O Hf O O O O O Hf O O O Hf O Ba Ba Ba Tl Tl Ba O Tl Tl O Tl O Ba O O O O O Ba Tl", "tags": "101011110001111000100001101100000001100111100011101010011100011000010001112212221112122122111221222121121112122221211122121121211122221121211122111111111111111111111", "positions_angstrom": [[0.324, 4.937, 11.206], [3.743, 7.962, 6.279], [8.393, 7.831, 10.391], [6.683, 7.696, 8.174], [0.084, 10.474, 11.803], [1.298, 7.946, 9.514], [7.818, 7.401, 18.28], [2.705, 5.616, 9.29], [7.82, 4.75, 7.332], [2.595, 2.684, 7.608], [5.491, 1.182, 6.445], [4.042, 5.263, 13.136], [4.767, 8.799, 14.658], [4.471, 0.528, 13.396], [6.288, 9.618, 10.214], [7.615, 5.301, 8.85], [2.109, 6.927, 8.588], [10.08, 1.79, 8.444], [6.01, 6.938, 10.509], [6.416, 6.373, 9.058], [4.412, 10.348, 8.407], [3.906, 3.559, 7.927], [4.159, 0.345, 6.871], [9.197, 9.067, 14.688], [8.37, 7.408, 19.875], [9.396, 4.462, 7.168], [5.952, 2.552, 12.595], [4.52, 0.903, 10.838], [6.806, 7.455, 6.562], [1.114, 6.364, 7.456], [6.284, 1.548, 8.941], [2.072, 2.208, 9.044], [2.573, 7.153, 5.426], [4.028, 4.717, 9.048], [5.128, 5.672, 8.395], [0.17, 3.813, 10.02], [10.05, 7.947, 9.802], [6.64, 1.864, 7.376], [7.368, 5.939, 6.306], [1.896, 4.842, 11.707], [5.418, 10.29, 14.597], [9.954, 4.588, 12.521], [8.637, 0.019, 14.24], [9.496, 8.738, 6.634], [3.752, 9.564, 5.978], [1.523, 3.654, 6.935], [4.66, 1.723, 12.258], [0.551, 2.287, 9.637], [4.316, 4.221, 10.568], [0.493, 5.216, 5.239], [1.352, 10.17, 12.722], [6.892, 3.44, 7.099], [5.423, 3.458, 17.345], [9.544, 8.254, 8.195], [1.056, 6.641, 5.864], [10.33, 6.404, 10.65], [0.361, 1.377, 10.96], [3.336, 2.734, 12.443], [3.296, 7.754, 7.843], [2.926, 1.389, 6.717], [8.011, 1.134, 6.978], [6.988, 10.495, 14.223], [3.436, 4.362, 11.974], [10.473, 7.84, 5.682], [5.292, 7.533, 5.946], [9.605, 1.288, 6.95], [10.063, 10.273, 6.569], [5.41, 0.325, 9.6], [0.107, 3.94, 6.231], [7.954, 8.522, 6.092], [10.096, 2.412, 5.842], [6.933, 8.272, 10.93], [3.354, 2.354, 21.302], [5.844, 7.557, 20.292], [1.92, 4.055, 23.944], [8.639, 0.554, 25.326], [4.952, 5.028, 18.248], [4.638, 7.559, 23.751], [3.392, 0.556, 25.336], [6.053, 2.305, 24.226], [2.018, 3.441, 15.94], [1.823, 9.274, 20.494], [7.128, 2.304, 20.536], [9.89, 4.058, 23.74], [0.486, 2.323, 22.035], [9.889, 0.557, 23.744], [4.688, 2.309, 25.702], [6.833, 6.044, 18.408], [4.638, 0.56, 23.748], [0.806, 5.806, 24.226], [0.602, 5.81, 22.086], [0.526, 0.279, 20.018], [8.546, 9.253, 21.718], [9.887, 7.557, 23.741], [1.919, 7.558, 23.946], [8.944, 7.092, 17.21], [9.937, 2.308, 25.7], [7.497, 9.307, 25.75], [7.496, 5.802, 25.755], [7.048, 9.419, 20.381], [6.053, 9.306, 24.228], [4.209, 6.222, 16.888], [7.042, 8.84, 18.264], [2.246, 2.306, 25.761], [9.71, 7.552, 21.628], [9.778, 0.604, 21.567], [3.26, 5.768, 21.835], [2.247, 9.306, 25.76], [0.536, 9.278, 22.128], [3.391, 7.556, 25.338], [7.168, 0.556, 23.934], [4.638, 4.063, 23.75], [1.918, 0.556, 23.948], [3.086, 7.607, 19.98], [0.806, 2.306, 24.23], [5.79, 2.336, 22.082], [7.089, 5.771, 20.589], [5.771, 4.128, 20.15], [9.938, 9.302, 25.7], [8.642, 7.552, 25.327], [9.819, 4.007, 21.584], [7.495, 2.303, 25.749], [4.334, 0.555, 21.487], [4.391, 7.59, 21.659], [0.805, 9.305, 24.229], [1.835, 5.9, 20.386], [7.169, 4.056, 23.936], [3.243, 0.016, 19.709], [8.285, 0.653, 20.06], [5.774, 9.377, 22.038], [7.165, 7.554, 23.942], [3.391, 4.056, 25.337], [9.937, 5.803, 25.697], [8.641, 4.053, 25.325], [5.78, 5.787, 22.135], [3.229, 9.322, 21.972], [4.688, 5.807, 25.712], [5.824, 0.606, 20.085], [2.245, 5.806, 25.757], [4.36, 4.027, 21.638], [0.584, 7.566, 20.118], [8.276, 4.021, 20.057], [4.69, 9.308, 25.706], [6.051, 5.804, 24.233], [8.515, 2.328, 21.925], [4.429, 8.907, 17.589], [3.362, 8.789, 12.263], [0.569, 2.572, 14.002], [5.787, 6.6, 14.459], [7.31, 1.41, 17.06], [9.045, 7.129, 13.056], [10.252, 9.276, 10.792], [9.307, 4.523, 17.714], [1.854, 5.637, 16.434], [8.592, 5.818, 21.893], [10.46, 8.95, 16.685], [5.15, 0.547, 16.004], [1.978, 2.281, 19.043], [3.265, 4.692, 19.41], [6.839, 8.292, 12.506], [9.239, 0.348, 12.7], [9.128, 1.239, 15.179], [0.509, 4.389, 19.917], [4.417, 3.164, 15.117], [7.844, 2.938, 11.227]]}, "structure_after_r2SCAN": {"cell_angstrom": [10.5, 10.5, 31.0], "elements": "Si Si O O Si O Si O Si Si O O O O O O Si O O Si O O Si O O O O O Si O O O O Si O O Si Si O O Si O Si Si O O Si Si O O O O O O Si O O O O O O O Si O O Si O Si Si O O Si O O O Hf Hf O Hf Hf O Hf Hf O O O O O O Hf O O O O O O O O O Hf Hf O O O Hf Hf O O O Hf O O O O Hf O Hf O O Hf Hf O Hf Hf Hf Hf O O O O O Hf O Hf O O O O O Hf O O O Hf O Ba Ba Ba Tl Tl Ba O Tl Tl O Tl O Ba O O O O O Ba Tl", "tags": "101011110001111000100001101100000001100111100011101010011100011000010001112212221112122122111221222121121112122221211122121121211122221121211122111111111111111111111", "positions_angstrom": [[0.295, 4.956, 11.17], [3.743, 7.962, 6.279], [8.418, 7.904, 10.391], [6.683, 7.696, 8.174], [0.131, 10.522, 11.777], [1.299, 7.952, 9.501], [8.101, 7.897, 17.884], [2.699, 5.609, 9.275], [7.82, 4.75, 7.332], [2.595, 2.684, 7.608], [5.491, 1.182, 6.445], [3.999, 5.331, 13.114], [4.923, 8.974, 14.623], [4.493, 0.634, 13.333], [6.252, 9.629, 10.233], [7.615, 5.301, 8.85], [2.109, 6.927, 8.588], [10.08, 1.79, 8.444], [6.05, 6.945, 10.515], [6.416, 6.373, 9.058], [4.412, 10.348, 8.407], [3.906, 3.559, 7.927], [4.159, 0.345, 6.871], [9.232, 9.201, 14.53], [8.627, 7.915, 19.478], [9.396, 4.462, 7.168], [5.921, 2.663, 12.491], [4.486, 0.953, 10.792], [6.806, 7.455, 6.562], [1.114, 6.364, 7.456], [6.284, 1.548, 8.941], [2.072, 2.208, 9.044], [2.573, 7.153, 5.426], [4.028, 4.717, 9.048], [5.128, 5.672, 8.395], [0.174, 3.833, 9.982], [10.066, 7.972, 9.799], [6.64, 1.864, 7.376], [7.368, 5.939, 6.306], [1.862, 4.88, 11.697], [5.522, 10.475, 14.496], [9.919, 4.595, 12.471], [8.687, 0.149, 14.094], [9.496, 8.738, 6.634], [3.752, 9.564, 5.978], [1.523, 3.654, 6.935], [4.64, 1.807, 12.179], [0.56, 2.308, 9.615], [4.311, 4.255, 10.572], [0.493, 5.216, 5.239], [1.352, 10.26, 12.773], [6.892, 3.44, 7.099], [5.58, 3.838, 17.118], [9.544, 8.254, 8.195], [1.056, 6.641, 5.864], [10.319, 6.419, 10.614], [0.443, 1.4, 10.931], [3.31, 2.793, 12.405], [3.296, 7.754, 7.843], [2.926, 1.389, 6.717], [8.011, 1.134, 6.978], [7.054, 10.694, 14.023], [3.404, 4.415, 11.95], [10.473, 7.84, 5.682], [5.292, 7.533, 5.946], [9.605, 1.288, 6.95], [10.063, 10.273, 6.569], [5.398, 0.336, 9.596], [0.107, 3.94, 6.231], [7.954, 8.522, 6.092], [10.096, 2.412, 5.842], [6.949, 8.295, 10.93], [3.615, 2.886, 20.929], [6.087, 8.137, 19.855], [2.173, 4.621, 23.528], [8.892, 1.12, 24.91], [5.185, 5.472, 17.911], [4.891, 8.126, 23.334], [3.646, 1.122, 24.919], [6.307, 2.872, 23.809], [2.193, 3.72, 15.708], [2.082, 9.833, 20.099], [7.386, 2.864, 20.142], [10.143, 4.624, 23.324], [0.745, 2.89, 21.609], [10.142, 1.123, 23.327], [4.942, 2.875, 25.286], [7.028, 6.604, 17.975], [4.892, 1.126, 23.332], [1.059, 6.372, 23.809], [0.849, 6.366, 21.671], [0.803, 0.838, 19.61], [8.809, 9.799, 21.293], [10.141, 8.123, 23.324], [2.172, 8.124, 23.529], [9.272, 7.498, 16.889], [10.19, 2.875, 25.284], [7.75, 9.873, 25.333], [7.749, 6.368, 25.338], [7.324, 9.975, 19.973], [6.307, 9.872, 23.811], [4.296, 6.543, 16.528], [7.396, 9.372, 17.836], [2.499, 2.872, 25.345], [9.967, 8.104, 21.218], [10.048, 1.164, 21.149], [3.497, 6.345, 21.491], [2.5, 9.873, 25.344], [0.787, 9.847, 21.712], [3.644, 8.122, 24.921], [7.421, 1.122, 23.518], [4.892, 4.63, 23.334], [2.172, 1.122, 23.531], [3.344, 8.142, 19.584], [1.059, 2.872, 23.813], [6.046, 2.891, 21.67], [7.353, 6.316, 20.191], [6.069, 4.666, 19.773], [10.191, 9.868, 25.284], [8.896, 8.118, 24.91], [10.081, 4.562, 21.169], [7.748, 2.87, 25.332], [4.602, 1.105, 21.086], [4.654, 8.145, 21.262], [1.058, 9.871, 23.812], [2.102, 6.453, 20.024], [7.422, 4.622, 23.519], [3.527, 0.545, 19.322], [8.564, 1.211, 19.653], [6.042, 9.926, 21.623], [7.418, 8.12, 23.526], [3.644, 4.622, 24.92], [10.19, 6.369, 25.281], [8.895, 4.619, 24.908], [6.028, 6.368, 21.708], [3.482, 9.874, 21.58], [4.941, 6.373, 25.296], [6.106, 1.156, 19.684], [2.498, 6.373, 25.34], [4.594, 4.581, 21.22], [0.846, 8.121, 19.717], [8.561, 4.584, 19.639], [4.943, 9.875, 25.29], [6.304, 6.37, 23.817], [8.774, 2.893, 21.516], [4.682, 9.211, 17.431], [3.394, 8.854, 12.376], [0.693, 2.642, 13.899], [5.93, 6.769, 14.485], [7.536, 1.742, 16.87], [9.121, 7.179, 13.046], [10.316, 9.279, 10.822], [9.714, 5.02, 17.373], [2.204, 5.962, 15.271], [8.839, 6.372, 21.498], [10.748, 9.332, 16.301], [5.3, 0.791, 15.867], [2.275, 2.819, 18.605], [3.591, 5.186, 19.189], [6.874, 8.336, 12.505], [9.25, 0.475, 12.561], [9.247, 1.327, 15.047], [0.788, 4.956, 19.499], [4.602, 3.281, 14.973], [7.889, 2.871, 11.187]]}, "run_times": ["melt and quench of 2 cells with the learned potential PET-MAD, 64 runs (165 atoms): 3,746 to 5,618 s each on 4 vCPUs (AMD EPYC).", "r²SCAN relaxation, 124 runs (165 atoms): 135 to 843 s each on 16 vCPUs (AMD EPYC, Intel Xeon).", "HSE06 single point, 4 runs (165 atoms): 507 to 550 s each on 16 vCPUs (AMD EPYC)."]}